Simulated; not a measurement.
{"formula": "Sr2Cr2OSe2F2", "space_group": "I4/mmm", "property": "orbital make-up of the electronic states", "method": {"name": "r²SCAN, with Löwdin's projections of the states", "program": "our DFT code", "known_error": "In our tests on 61 crystals, our DFT code and VASP agreed within 0.05 eV on a centre and 1 point on a share nine times in ten, but another choice of orbitals often changes a share by 10 to 60% of itself, and typically moves a centre by 0.1 eV, or by 0.3 for an early metal's d and 0.7 for a metal's p."}, "notes": ["Our DFT code projects the states on free atoms' orbitals, made orthogonal by Löwdin's method, and our own script averages over energy, so counts and shares are approximate.", "A shell's centre is the mean energy of the middle 80% of its filled states, over all its element's atoms, and its marks are the means around their 10% and 90% points. Its count includes its share of the bonds, so a formally empty shell has one too.", "What a shell has below the lowest energy that is counted, as in the 2s bands of N, O and F, is left out, so its count can be short.", "Energies are from the valence-band top, and states are counted down to −12 eV. A shell may have gaps between its marks, so its centre is a mean and needn't be a level. Weight in a distant band can pull a mark far out, and the centre too.", "The shares of the highest filled and the lowest empty state are means over any states that are degenerate with them. Those within 0.3 eV can differ, since a flatter band nearby can outweigh that state.", "The rest of the states lies in shells that aren't named, such as most elements' outer s, or in no orbital, as between the atoms. Most metals' empty p shells aren't projected on, so their neighbours' counts and shares take in part of that weight.", "The empty d shell of Sr is projected on for the shares, and not for the counts.", "The d shell of Sr is wide enough to take in part of the neighbours' states, so its weight in the filled states can be too high.", "These states are calculated without spin–orbit coupling, which would split Se 4p.", "The remaining notes are on the crystal's structure and ground state.", "r²SCAN can choose the wrong magnetic order, or give one to a crystal that really has none.", "r²SCAN puts the magnetic metals Cr, Fe and Co too low in energy beside many of their compounds, so this crystal's energy above the hull may be too high."], "caution": "The crystal's structure or ground state is in some doubt; see the notes after the results.", "structure": {"cell": {"a": 4.075, "c": 18.973}, "sites": [["Sr", "4e", 0, 0, 0.1755], ["Cr", "4c", 0, 0.5, 0], ["O", "2a", 0, 0, 0], ["Se", "4e", 0, 0, 0.4026], ["F", "4d", 0, 0.5, 0.25]], "relaxed_in": "r²SCAN", "starting_structure": "a guess, made by putting other elements into a known structure and scaling its cell"}, "values": {"filled_shells": {"Cr 3d": {"electrons_per_atom": 4.6, "centre_eV": -2.32, "lower_mark_eV": -5.4, "upper_mark_eV": -0.6}, "O 2p": {"electrons_per_atom": 5.1, "centre_eV": -5.75, "lower_mark_eV": -7.1, "upper_mark_eV": -2.6}, "Se 4p": {"electrons_per_atom": 5.1, "centre_eV": -3.68, "lower_mark_eV": -5.2, "upper_mark_eV": -1.7}, "F 2p": {"electrons_per_atom": 5.8, "centre_eV": -6.5, "lower_mark_eV": -7.0, "upper_mark_eV": -5.9}}, "shares_within_0.3_eV_of_the_valence_band_top_percent": {"Cr 3d": 57, "Se 4p": 33, "Sr 4d": 5, "the rest": 4}, "shares_within_0.3_eV_of_the_conduction_band_bottom_percent": {"Cr 3d": 81, "Se 4p": 8, "Sr 4d": 2, "O 2p": 1, "the rest": 8}, "shares_of_the_highest_filled_state_percent": {"Cr 3d": 55, "Se 4p": 39, "Sr 4d": 4, "the rest": 1}, "shares_of_the_lowest_empty_state_percent": {"Cr 3d": 86, "Se 4p": 4, "Sr 4d": 2, "the rest": 8}}, "ground_state": {"method": "r²SCAN", "program": "our DFT code", "energy_above_hull_meV_per_atom": 56, "magnetic_order": "antiferromagnetic"}, "notes_on_the_results": {"notes": ["The remaining notes are on the crystal's structure and ground state.", "Without a U, the gap in r²SCAN of a compound with moments on an open d shell can be several times too narrow."]}, "run_times": {"this_property": ["Our DFT code, r²SCAN single point with density of states, 2 runs (9 atoms, 8×8×8 k-mesh, 14×14×14 k-mesh for the density of states, spin-polarised): 56 to 59 s each on 16 vCPUs (AMD EPYC).", "Of these, the runs added for the analysis of the shells (methods run: r²SCAN) used 16 vCPU-minutes.", "Of these, the runs added for the analysis of the band edges (methods run: r²SCAN) used 15 vCPU-minutes.", "A calculation may also rest on runs that weren't added for it."]}}